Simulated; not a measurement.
{"formula": "ZrRhIr2", "space_group": "P4/mmm", "property": "optical response and colour of a metal", "method": {"name": "r²SCAN", "program": "dft", "known_error": "In our tests on 21 metals, its reflectance near 633 nm missed the measured one by 4 percentage points in the median, but by 19 to 28 in copper, TiN and AuAl₂, and in an earlier test by 38 in VN."}, "notes": ["The spectrum is that of independent particles, without local fields or spin–orbit coupling. The free electrons' damping isn't calculated, but taken as 0.1 eV. The transitions between bands are smeared by 0.1 eV, and their lifetimes, which would smooth peaks and dips, are left out.", "A reflectance is a flat surface's at normal incidence, and the colour is that of its mirror reflection in daylight. They and ε are means over polarisations. The film is free-standing and has that mean ε, and the sunlight is AM1.5G. The sphere is far smaller than the wavelength, and a value for a range is a mean over photon energy. The dip is the lowest clear local minimum from 390 to 750 nm, and its place is only rough.", "The lowest plasmon is taken as the first energy at which ε₁ rises through zero with an ε₂ under 2, or under 5 if that zero is sharp. The strongest peak of energy loss can lie far higher. Over 8 eV ε₁ often grazes zero, so the plasmon can be many eV wide, and another zero could have counted. Its energy hasn't been tested against measurement."], "structure": {"cell": {"a": 3.937, "c": 3.965}, "sites": [["Zr", "1a", 0, 0, 0], ["Rh", "1c", 0.5, 0.5, 0], ["Ir", "2e", 0, 0.5, 0.5]], "relaxed_in": "r²SCAN", "starting_structure": "a calculated one from the Alexandria database"}, "values": {"unscreened_plasma_energy_of_free_electrons_eV": 6.24, "least_unscreened_plasma_energy_over_polarisations_eV": 5.79, "polarisation_of_plasmon_and_onset": "across c", "lowest_plasmon_eV": 13.18, "interband_onset_eV": null, "reflectance_percent": {"450 nm": 55, "550 nm": 51, "633 nm": 56, "650 nm": 58}, "permittivity_at_633_nm": {"ε1": -1.3, "ε2": 21}, "dip_in_reflectance": {"wavelength_nm": 500, "reflectance_percent": 47}, "interband_ε2": {"0.5 eV": 31, "0.75 eV": 35, "1 eV": 49, "1.25 eV": 44, "1.5 eV": 28, "2 eV": 20, "3 eV": 23, "5 eV": 13}, "plasmonic_quality_−ε1/ε2_at_633_nm": 0.06, "colour_CIELAB": {"L*": 77, "a*": 5, "b*": -2, "C*": 6}, "sunlight_absorbed_by_an_opaque_piece_percent": 38, "daylight_through_a_10_nm_film_percent": 22, "width_of_hyperbolic_range_eV": 0.0, "absorption_of_a_small_sphere_in_water_um2_per_um3": {"400 to 700 nm": 10, "700 to 1350 nm": 4.0}, "mean_interband_ε2_from_800_to_2500_nm": 39}, "ground_state": {"method": "r²SCAN", "program": "dft", "energy_above_hull_meV_per_atom": 0, "magnetic_order": "none"}, "notes_on_the_results": {"notes": ["The free electrons' plasma energy is 6.24 eV (6.5 across c and 5.8 along c). The plasmon is given for light polarised across c, where the crystal conducts best. That polarisation's ε₁ first rises through zero at 2.04 eV, but with an ε₂ of 19 that is too damped to count as a plasmon. The lowest zero that is sharp, or has little loss, is the plasmon at 13.18 eV.", "Up to 8 eV, the mean ε₂ of the transitions between bands has local peaks of 48 at 1.0 eV and 33 at 3.7 eV. For light polarised across c, the ε₂ of the transitions between bands is already over 1 at 0.3 eV, the lowest energy that is looked at, so no onset is given. A clear window, in which it stays under 1 just above the plasmon, is looked for only where the plasmon lies under 5 eV.", "Between 0.5 and 5 eV, a small sphere of it in water absorbs with its most prominent peak at 2.40 eV, where its cross-section for each volume is 12 μm² per μm³ and ε is 3.3 + 16i for the polarisation that absorbs most. By 5 eV that cross-section has risen further, to 34. The sphere's plasmon needs ε₁ near −3.5 and a small ε₂.", "From 0.84 eV to 1.29 eV, ε₁ is negative for one polarisation and positive for another, and that is the widest of several such stretches. But to count as hyperbolic it has to be larger in size than ε₂ in both, and no such range is 0.05 eV wide. Within that stretch it comes nearest at 1.16 eV, where ε is −17 + 47i across c and 12 + 48i along c."]}, "run_times": {"this_property": ["r²SCAN single point with independent-particle optics (4 atoms, 972 k-points, 486-point k-mesh for the optics, 73 bands, k·p interpolation between the k-points): 36 s on 4 vCPUs (AMD EPYC)."]}}